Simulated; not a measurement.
{"formula": "K2La2Ti3O10", "space_group": "I4/mmm", "property": "Seebeck coefficient against doping and temperature", "of": {"carriers": "electrons"}, "method": {"name": "Boltzmann equation at a constant relaxation time, on HSE06's bands with spin–orbit coupling, as our own script fitted them to its levels and r²SCAN's", "program": "The DFT code and BoltzTraP2 26.3.1", "known_error": "In our only tests with gaps over 1 eV in r²SCAN, on three oxides and TiCoSb, whose gaps reach 2.2 eV, it fell short of all 14 measured coefficients, typically by a third. Our checks add no k-points between the lines that a note describes, so a value can occasionally be off by several times what they show, above all where many bands cross near an edge, as in a supercell."}, "notes": ["Each mass is that of one parabolic band with as many electrons and the same conductivity or Seebeck coefficient.", "While one sign of carrier conducts, the coefficient depends on how the relaxation time changes with energy, and not on its length. The second set of values has scattering in proportion to the density of states, which in doped crystals missed measurements by more, nearly always falling short, and sometimes had the wrong sign.", "The highest power factor is sought among the dopings of 10¹⁷ to 10²¹ per cm³ that give the coefficient the carriers' own sign, and leave the Fermi level within 0.5 eV of the gap.", "Doping only moves the Fermi level in the static crystal's bands, which is crude at 10²¹ per cm³. Phonon drag and polarons are left out, and whether the crystal can be so doped or so heated isn't calculated.", "The remaining notes are on the crystal's structure and ground state.", "The gap in r²SCAN is typically 20 to 30% too narrow, by our tests."], "caution": "Some of these results are doubtful; see the notes after them.", "values": {"net_doping_per_cm3": [1e+18, 1e+19, 1e+20, 1e+21], "seebeck_coefficient_microvolt_per_K": {"300 K": [-464, -266, -79, null], "600 K": [-524, -325, -131, null], "900 K": [-560, -362, -166, null]}, "seebeck_coefficient_with_scattering_by_density_of_states_microvolt_per_K": {"300 K": [-461, -263, -74, null], "600 K": [-517, -319, -123, null], "900 K": [-549, -351, -153, null]}, "seebeck_coefficient_by_axis_microvolt_per_K": {"a": {"300 K": [-464, -266, -79, null], "600 K": [-524, -325, -131, null], "900 K": [-560, -362, -166, null]}, "c": {"300 K": [null, null, null, null], "600 K": [null, null, null, null], "900 K": [null, null, null, null]}}, "conductivity_over_relaxation_time_1e18_per_ohm_m_s": {"300 K": [0.045, 0.45, 4.3, null], "600 K": [0.043, 0.43, 4.2, null], "900 K": [0.042, 0.41, 4.0, null]}, "conductivity_over_relaxation_time_by_axis_1e18_per_ohm_m_s": {"a": {"300 K": [0.067, 0.67, 6.5, null], "600 K": [0.065, 0.65, 6.2, null], "900 K": [0.062, 0.62, 6.0, null]}, "c": {"300 K": [null, null, null, null], "600 K": [null, null, null, null], "900 K": [null, null, null, null]}}, "fermi_level_above_the_conduction_band_bottom_eV": {"300 K": [-0.09, -0.02, 0.08, null], "600 K": [-0.21, -0.09, 0.07, null], "900 K": [-0.35, -0.17, 0.05, null]}, "conductivity_mass_in_electron_masses": {"300 K": [0.63, 0.63, 0.65, null], "600 K": [0.65, 0.66, 0.68, null], "900 K": [0.68, 0.68, 0.7, null]}, "seebeck_mass_in_electron_masses": {"300 K": [0.8, 0.77, 0.59, null], "600 K": [0.63, 0.62, 0.54, null], "900 K": [0.56, 0.55, 0.51, null]}, "highest_power_factor_over_relaxation_time_1e10_W_per_m_K2_s": {"300 K": 3.9, "600 K": 7.5, "900 K": 11}, "doping_at_that_power_factor_per_cm3": {"300 K": 3e+19, "600 K": 6e+19, "900 K": 1e+20}, "seebeck_coefficient_at_that_power_factor_microvolt_per_K": {"300 K": -171, "600 K": -171, "900 K": -169}, "gap_of_these_bands_eV": 3.57}, "structure": {"cell": {"a": 3.881, "c": 29.713}, "sites": [["K", "4e", 0, 0, 0.2922], ["La", "4e", 0, 0, 0.4282], ["Ti", "2a", 0, 0, 0], ["Ti", "4e", 0, 0, 0.1408], ["O", "4c", 0, 0.5, 0], ["O", "4e", 0, 0, 0.0645], ["O", "4e", 0, 0, 0.1995], ["O", "8g", 0, 0.5, 0.1275]], "relaxed_in": "r²SCAN", "starting_structure": "a calculated one from the Materials Project"}, "ground_state": {"method": "r²SCAN", "program": "dft", "energy_above_hull_meV_per_atom": 0, "magnetic_order": "none"}, "notes_on_the_results": {"notes": ["The bands are r²SCAN's, corrected by a fit to HSE06's own levels at 36 k-points. Near the edges the fit misses a point that is left out of it by about 4 meV, on average.", "The bands have a gap of 3.57 eV, against a gap of 2.51 eV in r²SCAN with spin–orbit coupling. HSE06 places f bands only roughly, so these results would be unreliable if the narrow f bands of La lay near a band edge, which this calculation doesn't tell.", "The sums count the calculated bands' states within 1.2 eV of the band edges, with BoltzTraP2's limit on the Fermi function's argument (fd._FD_XMAX) set to 60. For the second set, our script finds the mean squared velocity at each energy in bins of 0.005 meV, on up to eight randomly shifted k-meshes.", "BoltzTraP2 interpolated the bands from 469 k-points that symmetry leaves distinct, and misses further points near the edges by about 1 meV. The crystal's lattice planes lie up to 14.9 Å apart, so each k-point near a band edge was put on a line of 16 across the zone, at right angles to those planes. As a check, the sums were repeated with lines of half as many, and with a Fourier series that is smoother from one line to the next, each time with other random shifts. That changes the given tables of Seebeck coefficients and conductivities by 4% or less, with a coefficient's size taken as at least 86 μV/K and at most 500. Any that it changes by over 5%, or doesn't give, is null, as is an axis's coefficient wherever its conductivity is. So is any mass or power factor that rests on one, or itself changes by over 10%, or whose best doping isn't settled. The values along an axis are null wherever it conducts under 2% as well as the best, since the fit's errors of a few meV can exceed the bands' own dispersion along it.", "A Seebeck coefficient is also null where the Fermi level would lie over 0.5 eV beyond the gap, which wasn't calculated.", "The values without an axis are for grains of all orientations side by side. It can conduct under 5% as well along c as it does at best, so the coefficient there is of little use."]}, "run_times": {"this_property": ["r²SCAN+SOC single point with band energies, 4 runs (17 atoms, 49 k-points): from 14 s (bands at 30 k-points) to 27 s (bands at 105 k-points) on 16 vCPUs (AMD EPYC), summing to 75 s.", "Gaussian-process model of a hybrid's correction to the bands, 3 runs: 1 s each on 4 vCPUs (AMD EPYC), summing to 3 s.", "HSE06+SOC single point with band energies, 3 runs (17 atoms, 25 k-points, light settings): from 86 s (bands at 12 k-points) to 2.2 min (bands at 9 k-points) on 16 vCPUs, summing to 5.3 min.", "r²SCAN+SOC single point with band energies, 4 runs (17 atoms, 49 k-points): from 26 s to 37 s (both of those: bands at 83 k-points) on 16 vCPUs (Intel Xeon), summing to 2.0 min.", "BoltzTraP2, band interpolation and Boltzmann transport, 3 runs (17 atoms, 16 bands): from 13 s (257 irreducible k-points) to 23 s (469 irreducible k-points) on 4 vCPUs (AMD EPYC), summing to 55 s.", "Together these used 2.3 vCPU-hours."]}}